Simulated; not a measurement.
{"formula": "RbLiMnI4", "space_group": "I-4", "property": "effective masses", "method": {"name": "r²SCAN+U+rVV10 without spin–orbit coupling or phonons, as the bare bands' conductivity masses, averaged over each edge's carriers at 300 K", "program": "The DFT code and BoltzTraP2 26.3.1"}, "notes": ["A carrier's mass is the harmonic mean over directions.", "The distance to the next band is the least at one k-point, among the states within 0.1 eV of the edge.", "The masses are averaged over magnetic domains.", "Spin–orbit coupling on its heavy atoms can change the masses markedly.", "The moments are held in their order, which a real crystal may have lost at 300 K. Another order, even of nearly the same energy, can halve or double a heavy mass.", "These masses can depend strongly on the U, and with the same U two codes differed by a quarter in one of our tests. Real carriers in such a crystal may hop as small polarons, which are left out.", "The remaining notes are on the crystal's structure and ground state.", "In our tests on five chlorides and bromides, the gap in r²SCAN with a U was up to 1.5 eV too narrow.", "With spin–orbit coupling a gap in r²SCAN+U+rVV10 is usually too narrow, so it needn't be nearer the real one than the gap without.", "r²SCAN+U+rVV10 can choose the wrong magnetic order, or give one to a crystal that really has none."], "caution": "Some of these results are doubtful; see the notes after them.", "structure": {"cell": {"a": 7.898, "c": 9.207}, "sites": [["Rb", "2a", 0, 0, 0], ["Li", "2b", 0, 0, 0.5], ["Mn", "2c", 0, 0.5, 0.25], ["I", "8g", 0.1873, 0.2251, 0.3428]], "relaxed_in": "r²SCAN+U+rVV10 (U = 1.7 eV on Mn)", "starting_structure": "a calculated one from the Alexandria database"}, "values": {"electron_mass_mₑ": 2.5, "electron_masses_by_direction_mₑ": {"in the ab plane": 2.1, "along c": 3.8}, "electron_density_of_states_mass_mₑ": 1.6, "effective_density_of_conduction_states_at_300_K_per_cm3": 5e+19, "distance_to_the_next_conduction_band_of_its_spin_eV": 0.14, "hole_mass_mₑ": 15, "hole_masses_by_direction_mₑ": {"in the ab plane": 19, "along c": 11}, "hole_density_of_states_mass_mₑ": 9.4, "effective_density_of_valence_states_at_300_K_per_cm3": 7.2e+20, "distance_to_the_next_valence_band_of_its_spin_eV": 0.42}, "ground_state": {"method": "r²SCAN+U+rVV10", "program": "dft", "energy_above_hull_meV_per_atom": 57, "magnetic_order": "antiferromagnetic"}, "notes_on_the_results": {"notes": ["The magnetic cell is twice as large as the crystal's primitive cell. That folds the bands, so the next band can be the same one, brought from another wavevector.", "The remaining notes are on the crystal's structure and ground state.", "The spins lie 7.2 Å or more apart and hardly couple, so they would be paramagnetic at all but the lowest temperatures."], "on_the_method": {"known_error": "We have no test on magnets or on bands as narrow as its holes', whose masses depend strongly on the functional and the U, and whose real carriers often hop as small polarons."}}, "run_times": {"this_property": ["r²SCAN+U+rVV10 single point with band energies, 6 runs (14 atoms, 64 k-points, spin-polarised): from 18 s (bands at 1 k-point) to 3.8 min (bands at 320 k-points) on 16 vCPUs (Intel Xeon), summing to 11 min.", "BoltzTraP2, band interpolation and Boltzmann transport (14 atoms, 16 bands, 175 irreducible k-points): 7 s on 4 vCPUs (AMD EPYC).", "Together these used 2.8 vCPU-hours."]}}